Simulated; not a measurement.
{"formula": "PdO2", "space_group": "Pnnm", "property": "dielectric response", "method": {"name": "r²SCAN perturbation theory, at 0 K", "program": "dft"}, "notes": ["In our tests on crystals that have gaps under 1.5 eV and no Pb or Bi, the electronic permittivity was up to 40% off.", "The indices and the reflectance, at normal incidence, hold well below the gap and above the vibrations, and the polarisability is by Clausius and Mossotti's relation. A single permittivity is a mean over directions, and the single index and the reflectance follow from the mean electronic permittivity. The principal indices are listed lowest first, and the birefringence is their spread.", "Tensors have x along a and y in the plane of a and b, and a Born tensor is that of the atom at its site's listed position, with a row for each direction of the field.", "The listed frequencies are harmonic, at Γ and transverse, with each degenerate set given once. Stability away from Γ wasn't calculated."], "caution": "Some of these results are doubtful; see the notes after them.", "values": {"static_permittivity": 22.9, "electronic_permittivity": 21.0, "ionic_permittivity": 1.9, "refractive_index": 4.59, "principal_refractive_indices": [4.548, 4.555, 4.66], "birefringence": 0.112, "reflectance_below_the_gap": 0.412, "electronic_polarisability_Å3_per_formula_unit": 6.51, "static_permittivity_tensor": [[22.3, 0, 0], [0, 23.4, 0], [0, 0, 23.1]], "electronic_permittivity_tensor": [[20.7, 0, 0], [0, 20.8, 0], [0, 0, 21.7]], "born_charges_e": [{"site": "Pd", "mean": 2.5, "tensor": [[2.25, 0.52, 0], [2.38, 2.21, 0], [0, 0, 3.04]]}, {"site": "O", "mean": -1.25, "tensor": [[-1.13, -1.07, 0], [-1.04, -1.1, 0], [0, 0, -1.52]]}], "infrared_active_frequencies_cm-1": [249, 264, 379, 381, 647, 655, 677], "permittivity_that_each_adds": [0.1, 0.53, 0.0, 0.04, 0.47, 0.4, 0.36], "other_optical_frequencies_cm-1": [210, 257, 391, 520, 541, 627, 640, 668], "highest_polar_longitudinal_frequency_cm-1": 694}, "structure": {"cell": {"a": 4.499, "b": 4.507, "c": 3.092}, "sites": [["Pd", "2a", 0, 0, 0], ["O", "4g", 0.3599, 0.2576, 0]], "relaxed_in": "r²SCAN", "starting_structure": "a calculated one from the Open Quantum Materials Database"}, "ground_state": {"method": "r²SCAN", "program": "dft", "energy_above_hull_meV_per_atom": 0, "magnetic_order": "none"}, "notes_on_the_results": {"notes": ["The k-mesh may be coarse for the vibrations. It wasn't refined further, since a small error in their forces would change the static permittivity by under 4%.", "The least direct gap is only 0.86 eV in r²SCAN, whose gaps are usually too narrow, so the electronic permittivity and the figures that grow with it may be too large. In our tests r²SCAN's ε∞ was 7% above measurement in GaAs, but 29% in Cu₂O, whose band edge has d states.", "Of the 1.90 that the ions add to the mean permittivity, 0.53 comes from the vibration at 264 cm⁻¹ (kinetic energy 98% Pd), 0.47 from that at 647 cm⁻¹ (77% O and 23% Pd) and 0.40 from that at 655 cm⁻¹ (84% O and 16% Pd). The lowest vibration that adds 0.1 or more is at 249 cm⁻¹ (60% Pd and 40% O), and adds 0.10. The polar vibrations' mean frequency, weighted by what each adds and taken over inverse squares, is 393 cm⁻¹.", "The lowest optical vibration's kinetic energy is 94% Pd, and the highest one's 89% O and 11% Pd.", "The structure's symmetry forbids piezoelectricity.", "The remaining notes are on the crystal's structure and ground state.", "In r²SCAN, a gap as narrow as this crystal's is often half the real one, or less."], "on_the_method": {"known_error": "In our tests against measurements, in r²SCAN, electronic permittivities over 5, in transition metals' compounds, were typically 16% too high (12 crystals), and static ones from 20 to 40 were 16% off (20, mostly measured at room temperature)."}}, "run_times": {"this_property": ["r²SCAN DFPT Γ-point phonons, permittivity and Born charges with their ground state (6 atoms, 350 k-points, further k-points of its own for the field's response): 21 s on 16 vCPUs (AMD EPYC)."]}}